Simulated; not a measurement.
{"formula": "Pd2PtAgB", "space_group": "P4/mmm", "property": "optical response and colour of a metal", "method": {"name": "r²SCAN", "program": "dft", "known_error": "In our tests on 21 metals, its reflectance near 633 nm missed the measured one by 4 percentage points in the median, but by 19 to 28 in copper, TiN and AuAl₂, and in an earlier test by 38 in VN."}, "notes": ["The spectrum is that of independent particles, without local fields or spin–orbit coupling. The free electrons' damping isn't calculated, but taken as 0.1 eV. The transitions between bands are smeared by 0.1 eV, and their lifetimes, which would smooth peaks and dips, are left out.", "A reflectance is a flat surface's at normal incidence, and the colour is that of its mirror reflection in daylight. They and ε are means over polarisations. The film is free-standing and has that mean ε, and the sunlight is AM1.5G. The sphere is far smaller than the wavelength, and a value for a range is a mean over photon energy.", "r²SCAN puts the filled d bands of Ag too high, so any transitions from them begin too low, in a true metal by some tenths of an eV.", "The lowest plasmon is taken as the first energy at which ε₁ rises through zero with an ε₂ under 2, or under 5 if that zero is sharp. The strongest peak of energy loss can lie far higher. Over 8 eV ε₁ often grazes zero, so the plasmon can be many eV wide, and another zero could have counted. Its energy hasn't been tested against measurement."], "values": {"unscreened_plasma_energy_of_free_electrons_eV": 2.72, "least_unscreened_plasma_energy_over_polarisations_eV": 2.37, "polarisation_of_plasmon_and_onset": "across c", "lowest_plasmon_eV": 13.66, "interband_onset_eV": null, "reflectance_percent": {"450 nm": 58, "550 nm": 67, "633 nm": 65, "650 nm": 65}, "permittivity_at_633_nm": {"ε1": -9.2, "ε2": 26}, "interband_ε2": {"0.5 eV": 43, "0.75 eV": 40, "1 eV": 41, "1.25 eV": 45, "1.5 eV": 40, "2 eV": 25, "3 eV": 8.1, "5 eV": 4.1}, "plasmonic_quality_−ε1/ε2_at_633_nm": 0.35, "colour_CIELAB": {"L*": 85, "a*": -4, "b*": 7, "C*": 8}, "sunlight_absorbed_by_an_opaque_piece_percent": 38, "daylight_through_a_10_nm_film_percent": 20, "width_of_hyperbolic_range_eV": 0.0, "absorption_of_a_small_sphere_in_water_um2_per_um3": {"400 to 700 nm": 20, "700 to 1350 nm": 3.3}, "mean_interband_ε2_from_800_to_2500_nm": 42}, "structure": {"cell": {"a": 4.192, "c": 4.119}, "sites": [["Pd", "2e", 0, 0.5, 0.5], ["Pt", "1a", 0, 0, 0], ["Ag", "1c", 0.5, 0.5, 0], ["B", "1b", 0, 0, 0.5]], "relaxed_in": "r²SCAN", "starting_structure": "a calculated one from the Alexandria database"}, "ground_state": {"method": "r²SCAN", "program": "dft", "energy_above_hull_meV_per_atom": 50, "magnetic_order": "none"}, "notes_on_the_results": {"notes": ["The free electrons' plasma energy is 2.72 eV (2.9 across c and 2.4 along c). The plasmon is given for light polarised across c, where the crystal conducts best. That polarisation's ε₁ first rises through zero at 0.36 eV, but with an ε₂ of 71 that is too damped to count as a plasmon. The lowest zero that is sharp, or has little loss, is the plasmon at 13.66 eV.", "Up to 8 eV, the mean ε₂ of the transitions between bands has local peaks of 46 at 1.2 eV and 6.1 at 6.9 eV. For light polarised across c, the ε₂ of the transitions between bands is already over 1 at 0.3 eV, the lowest energy that is looked at, so no onset is given. A clear window, in which it stays under 1 just above the plasmon, is looked for only where the plasmon lies under 5 eV.", "At 633 nm, depending on the polarisation, it reflects 64% across c and 68% along c, a contrast of 4 points.", "Between 0.5 and 5 eV, a small sphere of it in water absorbs with its most prominent peak at 4.92 eV, where its cross-section for each volume is 89 μm² per μm³ and ε is −1.4 + 4.7i for the polarisation that absorbs most. The sphere's plasmon needs ε₁ near −3.5 and a small ε₂.", "From 4.15 eV to 4.65 eV, ε₁ is negative for one polarisation and positive for another, and that is the widest of several such stretches. But to count as hyperbolic it has to be larger in size than ε₂ in both, and no such range is 0.05 eV wide. Within that stretch it comes nearest at 4.47 eV, where ε is 1.0 + 6.0i across c and −0.69 + 4.1i along c."]}, "run_times": {"this_property": ["r²SCAN single point with independent-particle optics (5 atoms, 864 k-points, 78 bands, k·p interpolation between the k-points): 53 s on 4 vCPUs (AMD EPYC)."]}}